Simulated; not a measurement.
{"formula": "AgAuBr3", "space_group": "P-1", "property": "magnetic ground state among collinear orders", "method": {"name": "r²SCAN+rVV10", "program": "dft", "known_error": "On oxides and halides that come out as metals without a U in our tests, it told rightly whether a magnet has a net moment or is an antiferromagnet in 25 of 44, and gave moments to 32 of 38 that have no magnetic order. Its competing phases and elements may have used any of our builds. Put on one zero, their energies agreed within 0.13 meV per atom in nine of ten, but about one magnetic run in fifty ended in another state."}, "notes": ["The moments are spins alone, and a site's is that within a sphere whose radius is about 0.4 of its atom's shortest bond.", "A label such as Br2 counts that element's sites, in the structure's order.", "The values with spin–orbit coupling rest on a further run, with no atom moved and the spins started along c. All the others leave it out.", "Without a U, r²SCAN+rVV10 can turn an insulating oxide or halide with moments into a metal.", "r²SCAN+rVV10 can give a metal moments that are too large, or that the real one lacks, and can choose the wrong order."], "caution": "Some of these results are doubtful; see the notes after them.", "values": {"magnetic_order": "antiferromagnetic", "kind_of_order_is_decided_in_this_method": false, "net_moment_μB_per_formula_unit": 0.0, "site_moments_μB": {"Au": [0.18, -0.18], "Br2": [0.04, -0.04], "Br3": [0.06, -0.06]}, "with_spin_orbit": {"sizes_of_spin_moments_μB": {"Au": 0.19}}, "without_it_on_the_same_k_points": {"sizes_of_spin_moments_μB": {"Au": 0.19}}, "list_of_orders": [{"order": "the ground state's order (spins opposed in all of the Au–Au pairs at 3.99 Å and all at 4.10 Å)", "energy_meV_per_magnetic_atom": -4.5}, {"order": "spins opposed in all of the Au–Au pairs at 3.99 Å and none at 4.10 Å", "energy_meV_per_magnetic_atom": -2.8}, {"order": "no moments", "energy_meV_per_magnetic_atom": 0}]}, "structure": {"cell": {"a": 6.698, "b": 7.223, "c": 6.885, "alpha": 87.91, "beta": 66.19, "gamma": 64.76}, "sites": [["Ag", "2i", 0.1664, 0.4811, 0.1556], ["Au", "2i", 0.1804, 0.9816, 0.6757], ["Br", "2i", 0.0122, 0.7655, 0.5671], ["Br", "2i", 0.3062, 0.2374, 0.7649], ["Br", "2i", 0.37, 0.7128, 0.8835]], "relaxed_in": "r²SCAN+rVV10", "starting_structure": "a calculated one from the Alexandria database"}, "ground_state": {"method": "r²SCAN+rVV10", "program": "dft", "energy_above_hull_meV_per_atom": 78}, "notes_on_the_results": {"notes": ["By their coarse meshes of k-points, the list's energies can be several meV off.", "The magnetic order is undecided, since the lowest states are too close to rank with confidence. The values are for one of them. Spins are opposed in all of the Au–Au pairs at 3.99 Å and in all at 4.08 Å. The spins form alternating (001) layers, 2.2 to 4.0 Å apart.", "This is the lowest state found from 14 collinear starts. The list's distances and energies, per Au, are from rougher runs with fewer k-points, on the structure relaxed from parallel spins. With the full k-points, and relaxed only where that promised a gain, this state lies 2.9 meV per Au below the state without moments. Relaxing this order promised next to no gain, so its structure is the one to which the parallel start relaxed."]}}